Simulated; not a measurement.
{"formula": "C12H11ClFeO", "space_group": "P2_1", "property": "relaxed structure and formation energy", "method": {"name": "r²SCAN+rVV10", "program": "dft", "known_error": "On molecular and organic crystals with hydrogen in our tests, none with a Hubbard U, it put 14 formation energies 0.1 eV per atom below their measured enthalpies, and made volumes 5% too small, on average. Its competing phases and elements may have used any of our builds. Put on one zero, their energies agreed within 0.13 meV per atom in nine of ten, but about one magnetic run in fifty ended in another state."}, "notes": ["The hull is built from a list of measured and predicted phases of these elements, in the same method. Most of those were relaxed by a learned potential and then loosely by DFT, which in a few left the potential's cell as it was.", "In our tests the cohesive energies of 22 transition metals missed by 0.4 eV per atom on average, and a compound carries its elements' errors in proportion.", "The formation energy leaves out zero-point energy, which matters with so much hydrogen.", "The cohesive energy is relative to free atoms, and not to free molecules.", "An organic compound can lie far above the hull and still keep, since its bonds change only over high barriers.", "The groups are judged by their atoms' distances, and leave out bonds to metals.", "A label such as H1 counts that element's sites, in the structure's order.", "Our list of phases has no other structure of this formula, so none was compared.", "In a crystal of molecules, the gap in r²SCAN+rVV10 was typically 35 to 45% narrower than by G₀W₀ in our tests."], "structure": {"cell": {"a": 7.292, "b": 9.513, "c": 7.429, "beta": 99.42}, "sites": [["Fe", "2a", 0.2006, 0.0004, 0.1635], ["H", "2a", 0.0484, 0.2133, 0.3554], ["H", "2a", 0.1039, 0.3325, 0.9612], ["H", "2a", 0.1273, 0.7585, 0.3488], ["H", "2a", 0.1529, 0.6132, 0.9546], ["H", "2a", 0.2202, 0.9925, 0.5422], ["H", "2a", 0.1866, 0.1217, 0.8173], ["H", "2a", 0.2417, 0.3863, 0.5853], ["H", "2a", 0.2537, 0.8447, 0.8529], ["H", "2a", 0.3794, 0.2528, 0.1145], ["H", "2a", 0.4506, 0.3644, 0.4945], ["H", "2a", 0.4783, 0.8004, 0.1728], ["C", "2a", 0.0353, 0.104, 0.3158], ["C", "2a", 0.0471, 0.402, 0.8512], ["C", "2a", 0.0714, 0.5511, 0.8488], ["C", "2a", 0.0741, 0.8624, 0.3121], ["C", "2a", 0.1247, 0.9874, 0.4147], ["C", "2a", 0.2786, 0.0726, 0.9283], ["C", "2a", 0.3126, 0.9251, 0.948], ["C", "2a", 0.3406, 0.4386, 0.5119], ["C", "2a", 0.3779, 0.1419, 0.084], ["C", "2a", 0.4179, 0.5666, 0.6191], ["C", "2a", 0.4323, 0.9017, 0.1168], ["C", "2a", 0.4761, 0.0367, 0.2008], ["O", "2a", 0.3917, 0.6863, 0.5608], ["Cl", "2a", 0.2201, 0.4824, 0.2912]], "relaxed_in": "r²SCAN+rVV10", "before_relaxation": {"source": "a measured one from the Crystallography Open Database", "space_group": "P2_1", "cell": {"a": 7.423, "b": 9.634, "c": 7.521, "beta": 99.73}, "sites": [["Fe", "2a", 0.2009, 0, 0.164], ["H", "2a", 0.046, 0.1968, 0.3517], ["H", "2a", 0.1001, 0.3416, 0.9418], ["H", "2a", 0.1123, 0.7722, 0.3461], ["H", "2a", 0.1421, 0.6034, 0.9388], ["H", "2a", 0.2041, 0.9916, 0.526], ["H", "2a", 0.2057, 0.1152, 0.8319], ["H", "2a", 0.2579, 0.391, 0.5789], ["H", "2a", 0.267, 0.8562, 0.8662], ["H", "2a", 0.379, 0.2378, 0.1072], ["H", "2a", 0.4441, 0.3755, 0.5001], ["H", "2a", 0.476, 0.8159, 0.1676], ["C", "2a", 0.0364, 0.1024, 0.3151], ["C", "2a", 0.0457, 0.403, 0.8492], ["C", "2a", 0.0692, 0.5499, 0.8477], ["C", "2a", 0.0737, 0.8639, 0.3121], ["C", "2a", 0.1248, 0.987, 0.4129], ["C", "2a", 0.2806, 0.0717, 0.9311], ["C", "2a", 0.3146, 0.9259, 0.9506], ["C", "2a", 0.343, 0.4399, 0.512], ["C", "2a", 0.3778, 0.1407, 0.0852], ["C", "2a", 0.42, 0.5662, 0.6191], ["C", "2a", 0.4327, 0.9031, 0.1191], ["C", "2a", 0.4737, 0.0367, 0.2015], ["O", "2a", 0.3926, 0.6845, 0.5628], ["Cl", "2a", 0.2256, 0.4838, 0.2938]]}}, "values": {"formation_energy_eV_per_atom": -0.073, "energy_above_hull_meV_per_atom": 239, "cohesive_energy_eV_per_atom": 4.97, "band_gap_eV": 2.44, "gap_is_direct": false, "least_direct_gap_eV": 2.46, "density_g_per_cm3": 1.72, "volume_Å3_per_atom": 9.78, "magnetic_order": "none", "covalent_groups_of_non_metals_per_formula_unit": {"C5H5": 1, "C7H6ClO": 1}, "dimensions_of_bonding": 0, "is_polar": true, "nearest_neighbours_Å": {"H–C": 1.08, "C–O": 1.22, "C–C": 1.42, "C–Cl": 1.78, "Fe–C": 2.01}, "neighbours": {"Fe": "10 C at 2.01 to 2.04 Å", "H1, H2, H3, H4, H5, H6, H7, H8, H9, H10 and H11": "1 C at 1.08 to 1.09 Å", "C1, C2, C3, C4, C5, C6, C7, C9 and C11": "1 H at 1.08 Å, 2 C at 1.42 to 1.44 Å (C–C–C 108°) and 1 Fe at 2.01 to 2.04 Å", "C8": "2 H at 1.09 Å (109° apart), 1 C at 1.51 Å and 1 Cl at 1.78 Å (C–C–Cl 112°)", "C10": "1 O at 1.22 Å and 2 C at 1.46 and 1.51 Å", "C12": "3 C (2 at 1.44 and 1 at 1.46 Å) and 1 Fe at 2.01 Å", "O": "1 C at 1.22 Å", "Cl": "1 C at 1.78 Å"}, "lowest_mixture_of_other_formulas": [{"formula": "CH4", "space_group": "I-43m", "share_of_atoms": 0.497, "formation_energy_eV_per_atom": -0.258, "structure_is_from": "the Materials Project"}, {"formula": "C", "share_of_atoms": 0.362}, {"formula": "FeCl2·2H2O", "space_group": "C2/m", "share_of_atoms": 0.058, "formation_energy_eV_per_atom": -1.12, "structure_is_from": "the Materials Project"}, {"formula": "Fe3O4", "space_group": "Fd-3m", "share_of_atoms": 0.045, "formation_energy_eV_per_atom": -1.677, "structure_is_from": "the Materials Project"}, {"formula": "FeCl2", "space_group": "R-3m", "share_of_atoms": 0.038, "formation_energy_eV_per_atom": -1.148, "structure_is_from": "the Materials Project"}], "energy_above_that_mixture_meV_per_atom": 239}, "measured": ["Measured at 92 K: a = 7.423 Å, b = 9.634 Å, c = 7.521 Å and β = 99.73° (McAdam and Simpson, IUCrData, 2016; COD 1542491). The relaxed volume is 4.1% smaller. In the measured cell, the relaxed fractional coordinates put every atom but H within 0.05 Å of its measured place, and every H within 0.18 Å. A measured place of H is often rough, above all where it was found with X-rays, which hardly see H and put it too near the atom that it is bonded to."], "notes_on_the_results": {"notes": ["DFT reaches this structure both by itself and after a learned potential has taken the relaxation's first steps. No distortion of lower symmetry was looked for, except any that an order of spins or orbitals brings, so the crystal may be unstable against one.", "The strongest bonds, judged by their lengths, form separate FeH₁₁C₁₂OCl groups, and the shortest contact between those is H–O at 2.13 Å. Between atoms other than H it is C–O at 3.19 Å.", "The formation energy is relative to ferromagnetic bcc Fe, H₂ molecules, graphite, O₂ molecules and Cl₂ molecules.", "No moments survive from a start with parallel spins.", "The band gap is indirect, from the zone-boundary point k = (0.5, 0, 0) to Γ. The least direct gap lies at Γ. Here k is in the reciprocal axes of the conventional cell."]}, "run_times": {"relaxation_and_ground_state": ["The learned potential PET-OMat, first guess at the structure, which DFT may not use (52 atoms): 29 s on 4 vCPUs (AMD EPYC).", "r²SCAN+rVV10 single point, 2 runs (52 atoms, 16 k-points, spin-polarised): 13 to 15 s each on 16 vCPUs (AMD EPYC).", "r²SCAN+rVV10 relaxation, 5 runs (52 atoms): from 10 s (20 k-points, 2 steps) to 29 s (16 k-points, 12 steps) on 16 vCPUs (AMD EPYC), summing to 1.7 min.", "r²SCAN+rVV10 single point with band energies, 2 runs (52 atoms, 20 k-points): 27 s (bands at 54 k-points) and 28 s (bands at 65 k-points) on 16 vCPUs (AMD EPYC).", "Together these used 51 vCPU-minutes."]}}